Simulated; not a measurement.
{"material": "Fm-3m Ir₂P(110) on Pm-3m CoGa(110)", "family": "joints between two conductors", "design": {"substrate": "CoGa", "film": "Ir2P", "fit": 1}, "method": "One abrupt interface between two stoichiometric slabs in vacuum, at 0 K, with the film strained to the substrate. Indices are on the axes of each space group's standard setting. Each crystal was relaxed beforehand in r²SCAN+rVV10 in VASP. The learned potential PET-MAD ranked its faces and endings, and with D3 chose the arrangement, and but for magnetic metals and some other magnets set the film's thinning and inner displacements and each slab's far face, which DFT holds as they are. r²SCAN+rVV10 in our DFT code (PAW, 480 eV, dipole correction) relaxed up to 6 Å on each side of the interface, and the same atoms of each slab alone, for up to three pairs of endings. The values are those of the pair with the highest work of separation less the cost of its two cuts, which is the potential's less what the bare slabs gain in DFT.", "check_against_measurements": {"summary": "The works were compared with published values for 30 pairs. The 6 pairs of solid elements, whose values rest on estimated surface energies, were 0.27 J/m² off (root mean square), but the 24 of a metal on a carbide, nitride or boride, mostly measured as liquid drops and then raised by 28% (the median by which the solid metals' calculated surface energies exceed their liquids' measured surface tensions), were 1.3 J/m² too high on average, and their differences hardly beat predicting none (1.15 against 1.26 J/m²). The work functions of 41 faces, nearly all of elements, were 0.31 eV off, and 0.11 eV too low on average. Works between other compounds, and the distance, are unchecked. About a fifth of the library was added after this comparison: most of its magnets, ordered alloys and semimetals, every crystal of over 24 atoms, and those with Pr, Nd or a noble gas.", "properties": {"work of separation": {"bar": "missed, with an error in a change of 1.18 J/m², against a bar of 0.45 and 1.44 for predicting no change", "least_change_taken_as_resolved": "1.45 J/m²"}, "contact potential": {"bar": "missed, with an error in a change of 0.41 eV, against a bar of 0.30 and 0.82 for predicting no change", "least_change_taken_as_resolved": "0.45 eV"}}}, "warnings": ["CoGa is taken to have no magnetic order, and so has no spin here, whether or not r²SCAN would give it a moment.", "Nothing tests how far the two crystals would react in time, or whether this interface could be grown. Other faces, endings or oxygen contents can give very different values."], "substrate": {"formula": "CoGa", "space_group": "Pm-3m", "lattice_lengths_A": [2.836, 2.836, 2.836], "face": "(110)", "cells_in_the_ending": 1, "outer_planes_before_relaxing": "CoGa, CoGa at 2.0 Å", "on_the_relaxed_bare_face": "each element's outermost atom lies at a depth of 0.0 Å for Ga and 0.3 Å for Co", "bare_work_function_eV": 5.02}, "film": {"formula": "Ir2P", "space_group": "Fm-3m", "lattice_lengths_A": [5.531, 5.531, 5.531], "face": "(110)", "cells_in_the_ending": 1, "outer_planes_before_relaxing": "Ir₂P, Ir₂P at 2.0 Å", "on_the_relaxed_bare_face": "each element's outermost atom lies at a depth of 0.0 Å for P and 0.1 Å for Ir", "note": "The lattice lengths are the unstrained crystal's, and the bare levels the strained film's.", "bare_work_function_eV": 5.16}, "fit": "1 cell of Ir₂P(110) on 2 of CoGa(110), with [1-10] along [1-10], in 22.7 Å² and 42 atoms; the film is strained by +2.5% and +2.5% in the plane and −2.4% along its normal", "values": {"work_of_separation_J_per_m2": 4.0, "shortest_distance_across_A": 2.38, "contact_potential_eV": 0.14}, "standard_errors": {}, "definitions": {"work_of_separation_J_per_m2": "The energy to part the interface into two relaxed slabs, with the film still strained.", "shortest_distance_across_A": "The shortest distance between an atom of the substrate and one of the film.", "contact_potential_eV": "The film's work function less the substrate's, on the bare faces that join."}, "search": ["the learned potential PET-MAD, with D3's dispersion, relaxed 32 placings, and has a work of separation of 4.21 J/m² for this one", "CoGa ends, before relaxing and in one cell of its face, in CoGa, CoGa at 2.0 Å", "Ir₂P ends, before relaxing and in one cell of its face, in Ir₂P, Ir₂P at 2.0 Å"], "other_endings": [], "bonding": "shortest distance across 2.38 Å (P–Co, the film's atom first); contacts within 1.17 times their covalent radii and 0.7 Å of both atoms' shortest: P–Co 8.8 per nm² at 2.38 Å, Ir–Ga 17.6 per nm² at 2.47–2.56 Å, Ir–Co 17.6 per nm² at 2.79 Å", "structure": {"cell_A": [[0.0, 4.01, 0.0], [-5.672, 0.0, 0.0], [0.0, 0.0, 35.84]], "symbols": "Co Ga Co Ga Co Ga Co Ga Co Ga Co Ga Co Ga Co Ga Co Ga Co Ga Co Ga Co Ga Ir Ir P Ir Ir P Ir Ir P Ir Ir P Ir Ir P Ir Ir P", "substrate_atoms": 24, "positions_from_the_learned_potential_A": [[-2.84, 2.01, 7.39], [-1.42, 0.0, 7.1], [-2.84, 4.01, 9.31], [-1.42, 2.0, 9.28], [-2.84, 2.0, 11.29], [-1.42, 4.01, 11.27], [-2.83, 0.0, 13.28], [-1.42, 2.01, 13.26], [-2.82, 2.01, 15.23], [-1.42, 0.0, 15.32], [-2.9, 4.01, 17.33], [-1.42, 2.01, 17.26], [-0.0, 2.01, 7.39], [-4.26, 0.0, 7.1], [-0.0, 4.01, 9.31], [-4.25, 2.0, 9.28], [-5.67, 2.0, 11.29], [-4.25, 4.01, 11.27], [-0.0, 0.0, 13.28], [-4.25, 2.01, 13.26], [-0.02, 2.01, 15.23], [-4.25, 0.0, 15.27], [-5.61, 0.0, 17.33], [-4.25, 2.0, 17.11], [-5.66, 0.0, 28.72], [-2.84, 0.01, 28.72], [-1.42, 2.02, 28.74], [-2.85, 2.01, 26.86], [-5.67, 2.01, 26.86], [-4.26, 0.0, 26.9], [-0.01, 0.0, 24.97], [-2.83, 0.0, 24.97], [-1.42, 2.01, 24.96], [-2.85, 2.01, 23.07], [-5.66, 2.01, 23.07], [-4.25, 0.01, 23.07], [-0.01, 0.0, 21.16], [-2.82, 0.0, 21.16], [-1.42, 2.01, 21.18], [-2.86, 2.01, 19.26], [-5.65, 2.01, 19.26], [-4.25, 0.0, 19.26]], "relaxed_positions_A": [[-2.84, 2.01, 7.39], [-1.42, 0.0, 7.1], [-2.84, 4.01, 9.31], [-1.42, 2.0, 9.28], [-2.84, 2.0, 11.29], [-1.42, 4.01, 11.27], [-2.83, 0.0, 13.3], [-1.42, 2.01, 13.26], [-2.81, 2.01, 15.25], [-1.42, 0.0, 15.34], [-2.9, 4.01, 17.36], [-1.42, 2.01, 17.29], [-0.0, 2.01, 7.39], [-4.26, 0.0, 7.1], [-0.0, 4.01, 9.31], [-4.25, 2.0, 9.28], [-5.67, 2.0, 11.29], [-4.25, 4.01, 11.27], [-0.0, 0.0, 13.3], [-4.25, 2.01, 13.27], [-0.02, 2.01, 15.25], [-4.25, 0.0, 15.3], [-5.61, 0.0, 17.36], [-4.25, 2.01, 17.14], [-5.66, 0.0, 28.8], [-2.84, 0.0, 28.79], [-1.42, 2.02, 28.81], [-2.85, 2.01, 26.93], [-5.67, 2.0, 26.93], [-4.25, 0.0, 26.98], [-0.01, 0.0, 25.05], [-2.83, 0.0, 25.05], [-1.42, 2.01, 25.03], [-2.84, 2.01, 23.13], [-5.66, 2.01, 23.13], [-4.25, 0.0, 23.13], [-0.01, 0.0, 21.21], [-2.83, 0.0, 21.21], [-1.42, 2.01, 21.23], [-2.87, 2.01, 19.29], [-5.64, 2.01, 19.29], [-4.25, 0.0, 19.31]], "largest_force_eV_per_A": 0.009}, "run_times": ["structure search with the learned potential PET-MAD and D3 (42 atoms): 104 s on 16 vCPUs (AMD EPYC).", "r²SCAN+rVV10 relaxation of a slab in our DFT code, 3 runs (18 to 42 atoms): 12 to 66 s each on 16 vCPUs (AMD EPYC, Intel Xeon).", "r²SCAN+rVV10 single point of a slab in our DFT code, 3 runs (18 to 42 atoms): 26 to 63 s each on 16 vCPUs (AMD EPYC, Intel Xeon)."]}